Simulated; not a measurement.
{"formula": "C2H8Cl6CuNZr", "space_group": "P2_1/c", "property": "orbital make-up of the electronic states", "method": {"name": "r²SCAN+rVV10, with Löwdin's projections of the states", "program": "our DFT code", "known_error": "In our tests on 61 crystals, our DFT code and VASP agreed within 0.05 eV on a centre and 1 point on a share nine times in ten, but another choice of orbitals often changes a share by 10 to 60% of itself, and typically moves a centre by 0.1 eV, or by 0.3 for an early metal's d and 0.7 for a metal's p."}, "notes": ["Our DFT code projects the states on free atoms' orbitals, made orthogonal by Löwdin's method, and our own script averages over energy, so counts and shares are approximate.", "A shell's centre is the mean energy of the middle 80% of its filled states, over all its element's atoms, and its marks are the means around their 10% and 90% points. Its count includes its share of the bonds, so a formally empty shell has one too.", "What a shell has below the lowest energy that is counted, as in the 2s bands of N, O and F, is left out, so its count can be short.", "Energies are from the valence-band top, and states are counted down to −12 eV. A shell may have gaps between its marks, so its centre is a mean and needn't be a level. Weight in a distant band can pull a mark far out, and the centre too.", "The shares of the highest filled and the lowest empty state are means over any states that are degenerate with them. Those within 0.3 eV can differ, since a flatter band nearby can outweigh that state.", "The rest of the states lies in shells that aren't named, such as most elements' outer s, or in no orbital, as between the atoms. Most metals' empty p shells aren't projected on, so their neighbours' counts and shares take in part of that weight.", "The remaining notes are on the crystal's structure and ground state.", "r²SCAN binds monovalent Cu in halides too weakly against divalent Cu and the metal, by 0.3 to 0.5 eV for each Cu atom in our tests against measurement. So it makes the real CuCl, CuBr and CuI unstable, and halides with less Cu too stable.", "r²SCAN+rVV10 puts Cu's and Ag's filled d levels too high, so such a compound's gap is typically 0.6 to 1.1 eV too narrow, and can close."], "values": {"filled_shells": {"N 2p": {"electrons_per_atom": 3.1, "centre_eV": -8.0, "lower_mark_eV": -9.7, "upper_mark_eV": -4.8}, "H 1s": {"electrons_per_atom": 0.5, "centre_eV": -5.75, "lower_mark_eV": -9.1, "upper_mark_eV": -4.5}, "Cu 3d": {"electrons_per_atom": 9.7, "centre_eV": -0.7, "lower_mark_eV": -3.3, "upper_mark_eV": -0.1}, "Zr 4d": {"electrons_per_atom": 2.1, "centre_eV": -3.82, "lower_mark_eV": -4.9, "upper_mark_eV": -1.6}, "C 2p": {"electrons_per_atom": 3.1, "centre_eV": -5.67, "lower_mark_eV": -8.4, "upper_mark_eV": -4.4}, "Cl 3p": {"electrons_per_atom": 5.5, "centre_eV": -3.18, "lower_mark_eV": -4.6, "upper_mark_eV": -1.6}}, "shares_within_0.3_eV_of_the_valence_band_top_percent": {"Cu 3d": 75, "Cl 3p": 23, "Zr 4d": 1, "the rest": 2}, "shares_within_0.3_eV_of_the_conduction_band_bottom_percent": {"Zr 4d": 76, "Cl 3p": 17, "Cu 3d": 2, "H 1s": 1, "the rest": 4}, "shares_of_the_highest_filled_state_percent": {"Cu 3d": 71, "Cl 3p": 26, "the rest": 2}, "shares_of_the_lowest_empty_state_percent": {"Zr 4d": 69, "Cl 3p": 18, "Cu 3d": 7, "the rest": 5}}, "structure": {"cell": {"a": 10.099, "b": 9.415, "c": 12.44, "beta": 109.29}, "sites": [["N", "4e", 0.1695, 0.1893, 0.3027], ["H", "4e", 0.0954, 0.2317, 0.7793], ["H", "4e", 0.115, 0.0957, 0.2973], ["H", "4e", 0.1742, 0.1675, 0.136], ["H", "4e", 0.1959, 0.2021, 0.477], ["H", "4e", 0.3006, 0.2114, 0.7246], ["H", "4e", 0.3382, 0.1236, 0.4437], ["H", "4e", 0.3251, 0.1012, 0.2448], ["H", "4e", 0.313, 0.1887, 0.9313], ["Cu", "4e", 0.2411, 0.6975, 0.232], ["Zr", "4e", 0.2532, 0.7427, 0.5009], ["C", "4e", 0.2484, 0.1866, 0.2207], ["C", "4e", 0.2612, 0.2087, 0.423], ["Cl", "4e", 0.0547, 0.5992, 0.8969], ["Cl", "4e", 0.094, 0.6516, 0.6056], ["Cl", "4e", 0.1495, 0.5615, 0.3441], ["Cl", "4e", 0.3576, 0.5674, 0.1416], ["Cl", "4e", 0.3915, 0.6649, 0.8826], ["Cl", "4e", 0.4294, 0.5737, 0.5988]], "relaxed_in": "r²SCAN+rVV10", "starting_structure": "a measured one from the Crystallography Open Database"}, "ground_state": {"method": "r²SCAN+rVV10", "program": "our DFT code", "energy_above_hull_meV_per_atom": 39, "magnetic_order": "none"}, "run_times": {"this_property": ["Our DFT code, r²SCAN+rVV10 single point with density of states (76 atoms, 3×3×3 k-mesh, 180-point k-mesh for the density of states): 4.0 min on 16 vCPUs (AMD EPYC)."]}}